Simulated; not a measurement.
{"formula": "CdO", "space_group": "Fm-3m", "property": "the optical frequencies, with the atoms that move in each", "method": {"name": "lattice dynamics at Γ, starting from the crystal as relaxed in SCAN", "program": "VASP 6.6.1", "run_in": "SCAN", "as_run": ["VASP calculated the vibrations at Γ from displacements in SCAN, for the relaxed crystal."], "in_general": "The harmonic frequencies at the zone centre of the primitive cell are calculated in the ground state's own method and magnetic order, for a metal or an insulator. They leave out the longitudinal shift, anharmonicity and the rest of the zone, so they can't show that a crystal is stable. Against 15 or more crystals' measurements, r²SCAN's and HSE06's highest frequency was typically 2 or 3% off, more if soft. Our DFT code gives the force constants, or VASP the forces on displaced atoms, from which our own scripts take them. The scripts impose the crystal's symmetry and the acoustic sum rule, and find the modes."}, "notes": ["VASP calculated the vibrations at Γ from displacements in SCAN, for the relaxed crystal."], "structure": {"cell": {"a": 4.699}, "sites": [["Cd", "4a", 0, 0, 0], ["O", "4b", 0.5, 0.5, 0.5]], "relaxed_in": "SCAN", "starting_structure": "a measured one from the Crystallography Open Database"}, "values": {"lowest_optical_vibration_at_Γ_in_cm⁻¹": 268, "highest_vibration_at_Γ_without_the_longitudinal_shift_in_cm⁻¹": 268}, "notes_on_the_results": {"notes": ["Optical vibrations at Γ in cm⁻¹: 268 (×3). Its kinetic energy is 88% O and 12% Cd.", "Each element's frequency in cm⁻¹, if one of its atoms moved in every primitive cell, all in step, with the other atoms held, as a root mean square over sites and directions: Cd 94 and O 250. That leaves out the forces between an atom and its own copies, the nearest 3.3 Å away, so an atom that moved alone could be far faster. The root mean square of all the frequencies at Γ, with the three acoustic ones as zero, is 189 cm⁻¹."]}, "run_times": {"this_calculation": ["VASP, SCAN forces in one displaced cell for Γ phonons, 4 runs (2 atoms, 20×20×20 k-mesh): 52 s to 2.2 min each on 16 vCPUs (AMD EPYC), summing to 6.0 min."]}}